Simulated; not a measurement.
{"formula": "C8H7CoN3O2S2", "space_group": "P-1", "property": "electric field gradients and quadrupole couplings", "method": {"name": "r²SCAN+rVV10", "program": "dft", "known_error": "In our tests on 74 crystals, none a known magnet or with a U, 83 quadrupole couplings lay typically 10% from the measured ones, but small ones can be far off, and in four salts with nearly degenerate d orbitals Fe's Mössbauer splittings were mostly 1.6 to 3 times too large."}, "notes": ["The gradients are for atoms at rest. Vzz is the tensor's principal value of largest size. A coupling is the size of eQVzz/h, for the isotope's tabulated quadrupole moment Q (Stone, IAEA, INDC(NDS)-0833, 2021). A site's number counts its element's sites in the structure's order.", "The gradients are those of the magnetic state, whose order, uneven filling of the orbitals or slight distortion can give a site a gradient or an asymmetry that the structure's symmetry forbids. Where it makes a site's atoms differ, the largest is given. An NQR line leaves out the hyperfine field of that order, which would split it.", "Our tests had no ²H, and no ¹⁴N in a molecule. Where water or a CH₃, NH₃ or NH₄ group turns, a measured coupling is an average, and can be far smaller.", "The remaining notes are on the crystal's structure and ground state.", "Without a U, the gap in r²SCAN+rVV10 of a compound with moments on an open d shell can be several times too narrow.", "r²SCAN+rVV10 can choose the wrong magnetic order, or give one to a crystal that really has none."], "caution": "The crystal's structure or ground state is in some doubt; see the notes after the results.", "values": {"sites": {"Co": {"Vzz_1e21_V_per_m2": 10.8, "asymmetry": 0.67, "Vzz_axis": "at 66° to its shortest bond (to N)", "isotope": "59Co", "quadrupole_coupling_size_MHz": 110, "highest_NQR_line_MHz": 22.5}, "C1": {"Vzz_1e21_V_per_m2": -3.06, "asymmetry": 0.32}, "C2": {"Vzz_1e21_V_per_m2": 2.12, "asymmetry": 0.21}, "C3": {"Vzz_1e21_V_per_m2": -3.11, "asymmetry": 0.13}, "C4": {"Vzz_1e21_V_per_m2": -3.53, "asymmetry": 0.29}, "C5": {"Vzz_1e21_V_per_m2": -3.28, "asymmetry": 0.44}, "C6": {"Vzz_1e21_V_per_m2": 2.09, "asymmetry": 0.4}, "C7": {"Vzz_1e21_V_per_m2": 5.06, "asymmetry": 0.12}, "C8": {"Vzz_1e21_V_per_m2": -3.14, "asymmetry": 0.13}, "O1": {"Vzz_1e21_V_per_m2": 26.5, "asymmetry": 0.44, "isotope": "17O", "quadrupole_coupling_size_MHz": 16.4, "highest_NQR_line_MHz": 4.74}, "O2": {"Vzz_1e21_V_per_m2": 16.7, "asymmetry": 0.51, "isotope": "17O", "quadrupole_coupling_size_MHz": 10.4, "highest_NQR_line_MHz": 2.97}, "N1": {"Vzz_1e21_V_per_m2": 6.01, "asymmetry": 0.69, "isotope": "14N", "quadrupole_coupling_size_MHz": 2.97, "highest_NQR_line_MHz": 2.75}, "N2": {"Vzz_1e21_V_per_m2": -3.15, "asymmetry": 0.28, "isotope": "14N", "quadrupole_coupling_size_MHz": 1.56, "highest_NQR_line_MHz": 1.28}, "N3": {"Vzz_1e21_V_per_m2": -3.37, "asymmetry": 0.23, "isotope": "14N", "quadrupole_coupling_size_MHz": 1.66, "highest_NQR_line_MHz": 1.34}, "H1": {"Vzz_1e21_V_per_m2": 2.81, "asymmetry": 0.07, "isotope": "2H", "quadrupole_coupling_size_MHz": 0.194, "highest_NQR_line_MHz": 0.149}, "H2": {"Vzz_1e21_V_per_m2": 2.83, "asymmetry": 0.08, "isotope": "2H", "quadrupole_coupling_size_MHz": 0.196, "highest_NQR_line_MHz": 0.151}, "H3": {"Vzz_1e21_V_per_m2": 2.74, "asymmetry": 0.08, "isotope": "2H", "quadrupole_coupling_size_MHz": 0.189, "highest_NQR_line_MHz": 0.146}, "H4": {"Vzz_1e21_V_per_m2": 2.68, "asymmetry": 0.09, "isotope": "2H", "quadrupole_coupling_size_MHz": 0.185, "highest_NQR_line_MHz": 0.143}, "H5": {"Vzz_1e21_V_per_m2": 2.82, "asymmetry": 0.09, "isotope": "2H", "quadrupole_coupling_size_MHz": 0.195, "highest_NQR_line_MHz": 0.151}, "H6": {"Vzz_1e21_V_per_m2": 2.7, "asymmetry": 0.08, "isotope": "2H", "quadrupole_coupling_size_MHz": 0.187, "highest_NQR_line_MHz": 0.143}, "H7": {"Vzz_1e21_V_per_m2": 2.69, "asymmetry": 0.09, "isotope": "2H", "quadrupole_coupling_size_MHz": 0.186, "highest_NQR_line_MHz": 0.144}, "S1": {"Vzz_1e21_V_per_m2": 21.2, "asymmetry": 0.16, "isotope": "33S", "quadrupole_coupling_size_MHz": 35.5, "highest_NQR_line_MHz": 17.8}, "S2": {"Vzz_1e21_V_per_m2": 21.2, "asymmetry": 0.23, "isotope": "33S", "quadrupole_coupling_size_MHz": 35.6, "highest_NQR_line_MHz": 17.9}}}, "structure": {"cell": {"a": 7.373, "b": 8.242, "c": 10.074, "alpha": 71.74, "beta": 68.83, "gamma": 79.08}, "sites": [["Co", "2i", 0.1284, 0.1559, -0.0073], ["C", "2i", 0.0498, 0.8188, 0.3508], ["C", "2i", 0.1137, 0.7024, 0.4588], ["C", "2i", 0.1697, 0.5455, 0.8504], ["C", "2i", 0.2402, 0.5597, 0.426], ["C", "2i", 0.2376, 0.6666, 0.1767], ["C", "2i", 0.3068, 0.5457, 0.281], ["C", "2i", 0.405, 0.2926, 0.5122], ["C", "2i", 0.4779, 0.0499, 0.1418], ["O", "2i", 0.0313, 0.9094, 0.1147], ["O", "2i", 0.2856, 0.4456, 0.5387], ["N", "2i", 0.1083, 0.7972, 0.2134], ["N", "2i", 0.1567, 0.3983, 0.8777], ["N", "2i", 0.3794, 1.0422, 0.8831], ["H", "2i", 0.0637, 0.7184, 0.5696], ["H", "2i", 0.0503, 0.0694, 0.6337], ["H", "2i", 0.2777, 0.6639, 0.0629], ["H", "2i", 0.3415, 0.2277, 0.462], ["H", "2i", 0.4082, 0.4412, 0.2479], ["H", "2i", 0.4486, 0.6765, 0.5611], ["H", "2i", 0.4082, 0.2129, 0.6203], ["S", "2i", 0.1907, 0.7494, 0.8167], ["S", "2i", 0.2792, 0.1793, 0.1731]], "relaxed_in": "r²SCAN+rVV10", "starting_structure": "a measured one from the Crystallography Open Database"}, "ground_state": {"method": "r²SCAN+rVV10", "program": "dft", "energy_above_hull_meV_per_atom": 362, "magnetic_order": "antiferromagnetic"}, "notes_on_the_results": {"notes": ["By Löwdin's projections, Co's d orbitals hold 7.29 electrons, and dxy + dx²−y² − (dxz + dyz)/2 − dz² is +0.33, with z along the axis of Vzz. These counts move charge from anions to cations, so they compare only between sites with like neighbours, and to about 0.03 electron. A positive imbalance makes Vzz more positive, but uneven p orbitals, which aren't counted, often outweigh it.", "The remaining notes are on the crystal's structure and ground state.", "The crystal's relaxation moved far from the starting structure.", "Its volume ends 6% smaller and its cell's a ends 6% shorter than in the measured structure from which it began. The calculation leaves out thermal and zero-point expansion."]}, "run_times": {"this_property": ["r²SCAN+rVV10 single point with electric field gradients (92 atoms, 48 k-points, spin-polarised): 4.8 min on 16 vCPUs (AMD EPYC).", "r²SCAN+rVV10 single point (92 atoms, 48 k-points, spin-polarised): 7.3 min on 16 vCPUs (AMD EPYC).", "Together these used 3.2 vCPU-hours."]}}